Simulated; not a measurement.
{"formula": "Mn4Nb2O9", "space_group": "P-3c1", "property": "the electronic and static permittivities, Born charges and optical vibrations at Γ", "method": {"name": "the dielectric response, starting from the crystal as relaxed in r²SCAN", "program": "our DFT code", "run_in": "r²SCAN, with HSE06's ε∞", "as_run": ["Our DFT code calculated the vibrations at Γ and the Born charges in r²SCAN, from the forces and the Berry phases with atoms moved, for the relaxed crystal, in its magnetic order. Perturbation theory here doesn't take that functional with spin, so the electronic permittivity is HSE06's, on the same structure. In our tests HSE06's electronic permittivity was 5% below the measured one in MnO, and 7 to 25% below PBEsol+U's in four oxides."], "by_quantity": ["birefringence: HSE06, on the structure from r²SCAN, of the electrons alone, at long wavelengths; in size", "electronic permittivity: HSE06, on the structure from r²SCAN", "refractive index: HSE06, on the structure from r²SCAN, of the electrons alone, at long wavelengths"], "in_general": "Perturbation theory gives the electronic permittivity and, except in most magnets, the Born charges. Where it can't take the ground state's functional, another stands in. Harmonic vibrations give the ions' part. Against measurements, r²SCAN's electronic permittivity was typically 5% off (HSE06's 2%), at worst 31% high or 66% low, and the top frequency 3%. Across 120 crystals, r²SCAN's static permittivity was typically 4% off below 20, and 21% above. Our DFT code gives the electrons' response and force constants. A repeat uses VASP. Our own scripts take slopes where runs give only forces or Berry phases, impose symmetry and sum rules, find the modes, and apply Gonze and Lee's formulas."}, "notes": ["Our DFT code calculated the vibrations at Γ and the Born charges in r²SCAN, from the forces and the Berry phases with atoms moved, for the relaxed crystal, in its magnetic order. Perturbation theory here doesn't take that functional with spin, so the electronic permittivity is HSE06's, on the same structure. In our tests HSE06's electronic permittivity was 5% below the measured one in MnO, and 7 to 25% below PBEsol+U's in four oxides."], "structure": {"cell": {"a": 5.286, "c": 14.292}, "sites": [["Mn", "4d", "1/3", "2/3", 0.0173], ["Mn", "4d", "1/3", "2/3", 0.302], ["Nb", "4c", 0, 0, 0.1421], ["O", "6f", 0.2805, 0, 0.25], ["O", "12g", 0.0254, 0.3379, 0.9146]], "relaxed_in": "r²SCAN", "starting_structure": "a measured one from the Crystallography Open Database"}, "values": {"electronic_permittivity": "4.73 (in HSE06, on the structure from r²SCAN)", "static_permittivity": 18.8, "refractive_index": "2.175 (in HSE06, on the structure from r²SCAN)", "birefringence": "0.078 (in HSE06, on the structure from r²SCAN)", "lowest_optical_vibration_at_Γ_in_cm⁻¹": "66 (in r²SCAN)", "highest_vibration_at_Γ_without_the_longitudinal_shift_in_cm⁻¹": "733 (in r²SCAN)", "highest_vibration_at_Γ_with_the_longitudinal_shift_in_cm⁻¹": 748}, "notes_on_the_results": {"notes": ["Electronic permittivity ε∞, with the ions held: 4.84 in the plane of a and b and 4.51 along c, with a mean of 4.73. Well below the gap and above the vibrations, the mean gives a refractive index of 2.175, and the birefringence is 0.078, with the lower index for a field along c.", "Born charges in e, as means over directions: Mn1 +2.73, Mn2 +2.41 (principal values +1.84, +2.69 and +2.69), Nb +5.86, O1 −2.48 (principal values −3.12, −2.70 and −1.63), O2 −2.42 (principal values −4.06, −1.82 and −1.38).", "Static permittivity, with the ions free and the cell held: 17.7 in the plane of a and b and 20.9 along c, with a mean of 18.8. Of the 14.1 that the ions add to the mean, 2.67 comes from the vibration at 234 cm⁻¹ (kinetic energy 54% O and 44% Mn), 2.43 from that at 258 cm⁻¹ (71% O and 27% Nb) and 1.46 from that at 212 cm⁻¹ (84% Mn and 15% O). The lowest vibration that adds 0.1 or more is at 66 cm⁻¹ (42% Mn, 36% Nb and 21% O), and adds 0.26. The polar vibrations' mean frequency, weighted by what each adds and taken over inverse squares, is 217 cm⁻¹.", "Optical vibrations at Γ, without the longitudinal shift, run from 66 to 733 cm⁻¹, and number 87. The lowest one's kinetic energy is 42% Mn, 36% Nb and 21% O, and the highest one's 95% O. With the field that a long polar wave brings, the highest frequency in any direction is 748 cm⁻¹, and that vibration's kinetic energy is 78% O and 19% Nb.", "For comparison, the crystal was relaxed again and calculated wholly in PBEsol, with a U of 3.9 eV on Mn. Its volume there is 1.3% larger. That gives a mean electronic permittivity of 5.26 and a static one of 19.0, with the lowest vibration at 66 cm⁻¹."]}, "run_times": {"this_calculation": ["Our DFT code, r²SCAN finite-difference Γ-point phonons with their ground state (30 atoms, 50 k-points, spin-polarised): 15 min on 16 vCPUs (AMD EPYC).", "Our DFT code, r²SCAN single point with Berry-phase polarisation, 16 runs (30 atoms, 72 k-points, spin-polarised): 2.3 to 6.3 min each on 16 vCPUs, summing to 59 min.", "Our DFT code, HSE06 single point (30 atoms, 36 k-points, spin-polarised): 3.7 min on 16 vCPUs (AMD EPYC).", "Our DFT code, HSE06 DFPT permittivity and Born charges with their ground state (30 atoms, 36 k-points, spin-polarised): 14 min on 32 vCPUs (AMD EPYC).", "Our DFT code, PBEsol+U single point (30 atoms, 36 k-points, spin-polarised): 13 s on 4 vCPUs (AMD EPYC).", "Our DFT code, PBEsol+U single point (30 atoms, 144 k-points, spin-polarised): 13 s on 16 vCPUs (AMD EPYC).", "Our DFT code, PBEsol+U relaxation (30 atoms, 36 k-points, spin-polarised, 6 steps): 28 s on 16 vCPUs (AMD EPYC).", "Our DFT code, PBEsol+U single point with band energies, 2 runs (30 atoms, 144 k-points, spin-polarised): 14 s (bands at 4 k-points) and 67 s (bands at 48 k-points) on 16 vCPUs (AMD EPYC).", "Our DFT code, PBEsol+U DFPT Γ-point phonons, permittivity and Born charges with their ground state (30 atoms, 50 k-points, 72-point k-mesh for the field's response in a reduced basis, spin-polarised): 35 min on 16 vCPUs (AMD EPYC).", "Together these used 38 vCPU-hours."]}}